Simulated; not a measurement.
{"formula": "Tl3TaS4", "space_group": "I-43m", "property": "orbital make-up of the electronic states", "method": {"name": "r²SCAN+rVV10, with Löwdin's projections of the states", "program": "our DFT code", "known_error": "In our tests on 61 crystals, our DFT code and VASP agreed within 0.05 eV on a centre and 1 point on a share nine times in ten, but another choice of orbitals often changes a share by 10 to 60% of itself, and typically moves a centre by 0.1 eV, or by 0.3 for an early metal's d and 0.7 for a metal's p."}, "notes": ["Our DFT code projects the states on free atoms' orbitals, made orthogonal by Löwdin's method, and our own script averages over energy, so counts and shares are approximate.", "A shell's centre is the mean energy of the middle 80% of its filled states, over all its element's atoms, and its marks are the means around their 10% and 90% points. Its count includes its share of the bonds, so a formally empty shell has one too.", "Energies are from the valence-band top, and states are counted down to −17 eV. A shell may have gaps between its marks, so its centre is a mean and needn't be a level. Weight in a distant band can pull a mark far out, and the centre too.", "The shares of the highest filled and the lowest empty state are means over any states that are degenerate with them. Those within 0.3 eV can differ, since a flatter band nearby can outweigh that state.", "The rest of the states lies in shells that aren't named, such as most elements' outer s, or in no orbital, as between the atoms. Most metals' empty p shells aren't projected on, so their neighbours' counts and shares take in part of that weight.", "These states are calculated without spin–orbit coupling, which would split Ta 5d and Tl 6p.", "The remaining notes are on the crystal's structure and ground state.", "The gap in r²SCAN+rVV10 is typically 20 to 30% too narrow, by our tests.", "With spin–orbit coupling a gap in r²SCAN+rVV10 is usually too narrow, so it needn't be nearer the real one than the gap without."], "structure": {"cell": {"a": 7.652}, "sites": [["Tl", "6b", 0, 0.5, 0.5], ["Ta", "2a", 0, 0, 0], ["S", "8c", 0.1718, 0.1718, 0.1718]], "relaxed_in": "r²SCAN+rVV10", "starting_structure": "a measured one from the Crystallography Open Database"}, "values": {"filled_shells": {"Tl 6s": {"electrons_per_atom": 1.9, "centre_eV": -3.57, "lower_mark_eV": -5.2, "upper_mark_eV": -0.3}, "Tl 6p": {"electrons_per_atom": 1.0, "centre_eV": null, "lower_mark_eV": null, "upper_mark_eV": -0.9}, "Ta 5d": {"electrons_per_atom": 3.6, "centre_eV": null, "lower_mark_eV": null, "upper_mark_eV": -0.5}, "S 3p": {"electrons_per_atom": 4.5, "centre_eV": -1.61, "lower_mark_eV": -3.6, "upper_mark_eV": -0.3}}, "shares_within_0.3_eV_of_the_valence_band_top_percent": {"S 3p": 65, "Tl 6s": 22, "Ta 5d": 9, "Tl 6p": 2, "the rest": 2}, "shares_within_0.3_eV_of_the_conduction_band_bottom_percent": {"Tl 6p": 54, "Ta 5d": 23, "S 3p": 14, "the rest": 9}, "shares_of_the_highest_filled_state_percent": {"S 3p": 75, "Tl 6s": 18, "Ta 5d": 3, "Tl 6p": 1, "the rest": 3}, "shares_of_the_lowest_empty_state_percent": {"Tl 6p": 81, "S 3p": 6, "Ta 5d": 2, "the rest": 12}}, "ground_state": {"method": "r²SCAN+rVV10", "program": "our DFT code", "energy_above_hull_meV_per_atom": 0, "magnetic_order": "none"}, "notes_on_the_results": {"notes": ["Part of Tl 6p lies far down, among the s bands, which pull its lower mark down to −11.7 eV, and can pull its centre too, which comes out at −3.80 eV, so neither is given as a value.", "Part of Ta 5d lies far down, among the s bands, which pull its lower mark down to −8.9 eV, and can pull its centre too, which comes out at −2.49 eV, so neither is given as a value."]}, "run_times": {"this_property": ["Our DFT code, r²SCAN+rVV10 single point with density of states (8 atoms, 5×5×5 k-mesh, 10×10×10 k-mesh for the density of states): 9 s on 16 vCPUs (AMD EPYC)."]}}